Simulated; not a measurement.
{"formula": "MnPdAs", "space_group": "P-62m", "property": "orbital make-up of the electronic states", "method": {"name": "r²SCAN, with Löwdin's projections of the states", "program": "our DFT code", "known_error": "In our tests on 61 crystals, our DFT code and VASP agreed within 0.05 eV on a centre and 1 point on a share nine times in ten, but another choice of orbitals often changes a share by 10 to 60% of itself, and typically moves a centre by 0.1 eV, or by 0.3 for an early metal's d and 0.7 for a metal's p."}, "notes": ["Our DFT code projects the states on free atoms' orbitals, made orthogonal by Löwdin's method, and our own script averages over energy, so counts and shares are approximate.", "A shell's centre is the mean energy of the middle 80% of its filled states, over all its element's atoms, and its marks are the means around their 10% and 90% points. Its count includes its share of the bonds, so a formally empty shell has one too.", "Energies are from the Fermi level, and states are counted down to −12 eV, or −17 for As 4s and As 4p. A shell may have gaps between its marks, so its centre is a mean and needn't be a level. Weight in a distant band can pull a mark far out, and the centre too.", "Densities of states are of both spins, and are converged to about 5%, except beside narrow peaks and in dips. Those at the Fermi level are averaged over about 0.1 eV, so beside a steep edge they take in its tail.", "The rest of the states lies in shells that aren't named, such as most elements' outer s, or in no orbital, as between the atoms. Most metals' empty p shells aren't projected on, so their neighbours' counts and shares take in part of that weight.", "The remaining notes are on the crystal's structure and ground state.", "A non-collinear magnetic order, of which none was calculated, may be lower.", "r²SCAN can give a metal moments that are too large, or that the real one lacks, and can choose the wrong order.", "r²SCAN's large moments on Mn made several metals' volumes over 5% too large in our tests."], "caution": "The crystal's structure or ground state is in some doubt; see the notes after the results.", "values": {"filled_shells": {"Mn 3d": {"electrons_per_atom": 5.5, "centre_eV": -3.66, "lower_mark_eV": -5.1, "upper_mark_eV": -1.9}, "Pd 4d": {"electrons_per_atom": 9.2, "centre_eV": -3.75, "lower_mark_eV": -5.8, "upper_mark_eV": -1.8}, "As 4s": {"electrons_per_atom": 1.7, "centre_eV": -12.08, "lower_mark_eV": -13.1, "upper_mark_eV": -5.1}, "As 4p": {"electrons_per_atom": 4.0, "centre_eV": -4.49, "lower_mark_eV": -6.8, "upper_mark_eV": -1.0}}, "states_at_the_fermi_level_per_eV_per_atom": 0.29, "mean_states_per_eV_per_atom_in_ranges_from_the_fermi_level": {"−1.5 to 0 eV": 0.44, "−0.3 to 0 eV": 0.24, "0 to 0.3 eV": 0.32, "0 to 1.5 eV": 0.61}, "shares_at_the_fermi_level_percent": {"As 4p": 40, "Pd 4d": 26, "Mn 3d": 16, "As 4s": 6, "the rest": 13}, "states_at_the_fermi_level_per_eV_per_atom_of_its_element": {"Mn 3d": 0.14, "Pd 4d": 0.23, "As 4s": 0.056, "As 4p": 0.35}}, "structure": {"cell": {"a": 6.66, "c": 3.781}, "sites": [["Mn", "3f", 0.4046, 0, 0], ["Pd", "3g", 0.7376, 0, 0.5], ["As", "1a", 0, 0, 0], ["As", "2d", "1/3", "2/3", 0.5]], "relaxed_in": "r²SCAN", "starting_structure": "a calculated one from the Materials Project"}, "ground_state": {"method": "r²SCAN", "program": "our DFT code", "energy_above_hull_meV_per_atom": 30, "magnetic_order": "ferromagnetic", "kind_of_order_is_decided_in_this_method": false}, "notes_on_the_results": {"notes": ["Within 1.5 eV of the Fermi level the density of states, per eV and atom and averaged over about 0.1 eV, is highest (0.98) at +1.00 eV. Within 1.5 eV of the Fermi level it is lowest (0.23) at −0.15 eV.", "The remaining notes are on the crystal's structure and ground state.", "The magnetic order is undecided, since the lowest states are too close to rank with confidence."]}, "run_times": {"this_property": ["Our DFT code, r²SCAN single point with density of states (9 atoms, 324 k-points, 2,448-point k-mesh for the density of states, spin-polarised): 50 s on 16 vCPUs (AMD EPYC)."]}}